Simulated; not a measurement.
{"formula": "Ba2SiO4", "space_group": "Pnma", "property": "point defect", "of": {"defect": "P on Si's site"}, "method": {"name": "r²SCAN supercell at one k-point, searched from several starting structures in PBEsol, relaxed in VASP, given its energies by single points in our DFT code, corrected for its size, and set against HSE06's band edges, with VASP's changes of energy in a larger supercell of 112 atoms", "program": "VASP 6.6.1 for the supercells' structures, with our DFT code for their energies, our DFT code for the band edges and the permittivity, and pydefect 0.10.1 for the correction", "known_error": "Twenty donors' levels were 0.15 eV from measured ones on average, but the seven deeper than 0.1 eV were 0.4 off and the worst 1.4; formation energies were 0.5 eV off for Schottky and Frenkel pairs, nearly all in halides, and a like calculation of neutral oxygen vacancies was 0.8 eV off; those tests had no larger supercell. All those tests but the oxygen vacancies' had VASP's energies for the supercells, and not our DFT code's. The cells weren't relaxed again in our DFT code, which would usually change the energies only slightly."}, "notes": ["Charges from +1 to −1 were calculated, in a supercell of 56 atoms whose images lie 9.5 Å apart. There, at one mean-value k-point, away from Γ, VASP relaxed 15 defect structures with PBEsol, and then, with r²SCAN, the best at each charge that the defect held. A relaxation stops, often at its first step in the second functional, once it is predicted to gain under 4 meV more in the first or 8 meV in the second, and that gain is counted. One that runs out of steps may have up to 50 meV left. The size correction (after Kumagai and Oba) uses a static permittivity of 12.5 to 18.2 by axis.", "The remaining notes are on the crystal's structure and ground state.", "The gap in r²SCAN is typically 20 to 30% too narrow, by our tests."], "caution": "Some of these results are doubtful; see the notes after them.", "values": {"host_band_gap_eV": 6.42, "stable_charges": [1, -1], "further_charges_may_be_stable": true, "transition_levels": [{"charges": "+1/-1", "above_valence_band_eV": 5.26, "below_conduction_band_eV": 1.16}], "formation_energy_with_fermi_level_at_valence_band_top_eV": {"+1": -4.11, "-1": 6.42}, "formation_energy_with_fermi_level_in_mid_gap_eV": -0.9, "growth_for_these_energies": {"favours_the_defect": "most", "chemical_potentials_from_elements_at_0_K_eV": {"P": -1.31, "Si": -3.06}, "in_equilibrium_with": ["solid Ba₃SiO₅ from the Materials Project", "solid Ba₅P₄ from the Materials Project", "solid Ba₃(PO₄)₂ from the Materials Project"]}}, "structure": {"cell": {"a": 7.521, "b": 5.802, "c": 10.257}, "sites": [["Ba", "4c", 0.0086, 0.25, 0.1943], ["Ba", "4c", 0.3389, 0.25, 0.9155], ["Si", "4c", 0.272, 0.25, 0.5794], ["O", "4c", 0.1941, 0.25, 0.4291], ["O", "4c", 0.4885, 0.25, 0.584], ["O", "8d", 0.1929, 0.0189, 0.6498]], "relaxed_in": "r²SCAN", "starting_structure": "a calculated one from the Materials Project"}, "ground_state": {"method": "r²SCAN", "program": "our DFT code", "energy_above_hull_meV_per_atom": 0, "magnetic_order": "none"}, "notes_on_the_results": {"notes": ["Aligned by the mean electrostatic potential, HSE06's valence-band top lies 0.78 eV below r²SCAN's, and its conduction-band bottom 0.29 eV above r²SCAN's, whose gap is 5.35 eV with the supercell's settings. Unless it is said below, a deep level stays put while those edges move, so its depth changes by that edge's shift.", "The formation energies and levels are from single points in our DFT code with r²SCAN, at the same k-point, on the structures that VASP relaxed: the perfect cell's and the defect's at charges of +1, 0 and −1. The elements' energies are our DFT code's too, as the chemical potentials are. The structures, the spins, the orbitals that decide which states count, the trapped electron's binding and the changes in the larger supercell are VASP's. So are r²SCAN's own gap and band edges above.", "With r²SCAN, VASP also relaxed the states that are stable or nearly so in a larger supercell, of 112 atoms whose images lie 12.7 Å apart, and corrected them likewise. That changed their energies by −0.01 eV at +1 and −0.03 eV at −1. The results include those changes, while the structures and any other state's energy are the first cell's. Counting from the valence-band top, the first cell alone gave (+1/−1) unsettled at 5.27 eV.", "The level (+1/−1) is where those two charges cross, but the charge 0 may be stable between them, since the search for a trapped electron found only one that has at most a quarter of its orbital on any one atom, and whose depth this method can't give. Such a carrier can still be a small polaron that one atom shares with its neighbours. By r²SCAN or r²SCAN+rVV10, with the self-interaction taken out, most that we examined had over two thirds of their orbital on seven atoms. The charge of −1 may not be stable at all, since the state at a charge of 0 may lie lower.", "At a charge of +1, it has 4 O at 1.55 Å, where Si had 4 O at 1.64 Å. At a charge of −1, it has 3 O at 1.59 Å, where Si had 4 O at 1.64 Å (of which 1 O is now 3.07 Å away), and lies 0.9 Å off the site.", "These further numbers aren't settled. A state at a charge of 0 isn't counted, since a carrier might trap itself more deeply. If it is counted, then by r²SCAN's own states, at +1, 0 and −1, the metastable (+1/0) lies 0.08 eV below the conduction-band bottom. At a charge of 0 the search for a trapped electron found one that is bound by 0.70 eV, but only 23% of it lies on its leading atom. The distortion that traps the electron costs 2.72 eV, so that its light would peak at 3.00 eV.", "O₂ is taken as no richer than at 1000 K and 1 bar, and all else is at 0 K. With the Fermi level less than 4.11 eV above the valence-band top its energy is below zero, so it would form until it had pushed the Fermi level back.", "Only the nearest neighbours are listed, so longer bonds may be left out. HSE06 often makes so wide a gap too narrow, by a few tenths of an eV or, in the widest, by over 2 eV, so levels may lie further from one edge or both than is given, and one just inside the true gap may be missed. The edges' error also passes into the formation energies of charged states, and of those with a shallow or localised carrier."]}, "run_times": {"this_property": ["Our DFT code, r²SCAN single point, 5 runs: from 20 s (56 atoms, 1 k-point) to 60 s (56 atoms, 1 k-point, spin-polarised) on 4 vCPUs, summing to 3.1 min.", "Our DFT code, HSE06 single point with band energies (28 atoms, 18 k-points, bands at 7 k-points): 2.0 min on 16 vCPUs (AMD EPYC 9R45).", "Our DFT code, r²SCAN single point with band energies (28 atoms, 54 k-points, bands at 4 k-points): 20 s on 4 vCPUs (Intel Xeon 6975P-C).", "Our DFT code, r²SCAN DFPT Γ-point phonons, permittivity and Born charges with their ground state (28 atoms, 24 k-points, further k-points of its own for the field's response): 4.1 min on 4 vCPUs (Intel Xeon 6975P-C).", "pydefect, finite-size charge corrections, 23 runs: 2 to 3 s each on 4 vCPUs, summing to 60 s.", "Its runs, timed or not, include those on the perfect crystal, and any on an element, but not those behind its hull of competing phases."]}}